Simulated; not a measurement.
{"formula": "MgHfCl6", "space_group": "P-31c", "property": "refractive index and optical absorption", "method": {"name": "r²SCAN+rVV10 by independent particles, moved to HSE06's gap, without excitons, local fields, phonons or spin–orbit coupling", "program": "dft", "known_error": "In our tests on 54 crystals with direct gaps over 1.2 eV, it missed the refractive index measured below the gap by 3% on average, while Abbe numbers were about a quarter too high, and absorption near the edge was often only half the measured."}, "notes": ["Local fields would lower the index and the absorption most for light polarised perpendicular to its layers. In our tests on four layered semiconductors, that index less the one within the layers was 0.2 to 0.6 too high, so a large birefringence may be half the real one, and a small one many times too small or of the wrong sign.", "The onsets rest on HSE06's gap, which is too narrow in such halides, and leave out excitons, which lower a real edge and so take back part of that error. In our tests on five, that gap lay from 1.5 eV under the measured edge of absorption to 0.3 above it.", "The remaining notes are on the crystal's structure and ground state.", "The gap of a halide in r²SCAN+rVV10 is typically 25 to 35% too narrow, by our tests."], "caution": "Some of these results are doubtful; see the notes after them.", "structure": {"cell": {"a": 6.299, "c": 11.703}, "sites": [["Mg", "2a", 0, 0, 0.25], ["Hf", "2c", "1/3", "2/3", 0.25], ["Cl", "12i", 0.0238, 0.3383, 0.1298]], "relaxed_in": "r²SCAN+rVV10", "starting_structure": "a calculated one, made by putting other elements into a structure from the Materials Project or the Crystallography Open Database and relaxing it with the learned potential PET-OMat"}, "values": {"refractive_index_at_long_wavelengths": 1.82, "electronic_permittivity": 3.3, "refractive_index_at_589_nm": 1.85, "refractive_index_at_589_nm_by_polarisation": {"across c": 1.86, "along c": 1.84}, "birefringence_at_long_wavelengths": 0.02, "birefringence_at_589_nm": 0.021, "abbe_number": 33, "onset_of_direct_absorption_at_1_per_μm_eV": 5.5, "onset_above_band_gap_eV": 0.08, "onset_of_direct_absorption_at_10_per_μm_eV": 5.61, "direct_absorption_at_589_nm_per_μm": 0, "efficiency_of_an_ideal_solar_cell_0.5_μm_thick_by_direct_absorption_percent": 0.0}, "ground_state": {"method": "r²SCAN+rVV10", "program": "dft", "energy_above_hull_meV_per_atom": 0, "magnetic_order": "none"}, "notes_on_the_results": {"notes": ["Every transition is moved up by 0.92 eV, which makes the least direct gap 5.49 eV, as in HSE06. The band gap in HSE06 is 5.42 eV, and without phonons nothing is absorbed between the two.", "The transition across r²SCAN+rVV10's least direct gap, at Γ, is weak: its Kane energy 2|p|²/m is 0.59 eV, as a mean over polarisations (0.00 across c and 1.8 along c). The first transition at that point whose mean Kane energy is 1 eV or more lies 0.31 eV higher.", "Some polarisation reaches 1 per μm at 5.49 eV, and at 5.58 eV all of them do, a spread of 0.09 eV. By axis, it is first reached at 5.58 eV across c and 5.49 eV along c.", "Up to 12 eV, the mean ε₂, smoothed by 0.1 eV, has peaks of 5.5 at 6.1 eV, 4.1 at 8.7 eV and 4.8 at 10.7 eV.", "Spin–orbit coupling, which is left out, narrows the least direct gap by 0.06 eV, and may move the onsets by as much."]}, "run_times": {"this_property": ["HSE06 single point with band energies (16 atoms, 18 k-points, bands at 4 k-points): 41 s on 16 vCPUs (AMD EPYC).", "r²SCAN+rVV10 single point with independent-particle optics (16 atoms, 48 k-points, 162 bands, k·p interpolation between the k-points): 96 s on 4 vCPUs (Intel Xeon).", "r²SCAN+rVV10 single point with independent-particle optics (16 atoms, 48 k-points, 1 k-point for the optics, 52 empty bands): 46 s on 4 vCPUs (Intel Xeon).", "Together these used 20 vCPU-minutes."]}}